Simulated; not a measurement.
{"property": "core-level binding energies and their shifts (XPS)", "surface": "bare Cu(100)", "species": "Si2Cl6 (hexachlorodisilane), after a reaction on the surface. It is split into Cl5Si2 (bonded to the surface's Cu) and Cl (bonded to the surface's Cu). Within the adsorbate 1 Si–Cl bond opened.", "structure_from": "r²SCAN+rVV10 in our DFT code relaxed it, after a search with a learned potential. That search was for the whole adsorbate and met this product on the way, so other products may lie lower, and the barrier to it wasn't calculated. In that functional it lies at -2.46 eV from the clean slab and the free adsorbate.", "slab": "The slab was cut from the bulk crystal, with 4 atomic layers. The lowest 2 are held at the bulk's places. Here its cell has 64 Cu, 2 Si and 6 Cl in all, on 1.01 nm², which makes 0.99 of the added species per nm².", "definition": "A binding energy is the energy that takes one electron out of that atom's core shell, with the other electrons relaxed and the nuclei held, as in the main line of an X-ray photoelectron spectrum (XPS). It counts from the Fermi level. For a shift from a gas, the clean face's work function is added. A shift is this line less the other, so that a positive one is a higher binding energy. Its initial-state part is the change in the depth of the shell's Kohn–Sham level without a hole, and its final-state part is the rest, which is negative where the hole is better screened. Satellites, multiplets and vibrations are left out.", "method": "Plane-wave PAW DFT in VASP 6.6.1, in r²SCAN, RPBE and PBEsol, all on that one structure, with a cutoff of 450 eV, real-space projectors, Gaussian smearing of 0.15 eV, a shifted 4×4 mesh, and the Coulomb kernel cut off across the vacuum. The PAW files are Cu, Si_GW and Cl_GW. Each energy is the difference of two self-consistent total energies, with and without the hole (ΔSCF). The hole is spherical and has no spin, and the rest of the core is frozen. The runs have no spin. The electron goes to the Fermi level. Our own classical correction, for a charge and its mirror image with the calculated dipole, takes out the repulsion of the hole's periodic images. Charges are Bader's, from critic2, and count the hole's own. They're only a rough guide to a shift, since a hole makes its atom's basin swell, and the border between two atoms of one element moves easily. So a species' gain of Bader electrons overstates what the hole draws from the slab, most of all where its atom is bonded to the surface. A bond here is a distance within about 0.4 Å of the sum of two covalent radii.", "scale": "The calculation gives only differences, so each functional is made to match one measured line of each element, which no shift depends on: Si 2p3/2 at 107.1 eV in SiH4 gas (our estimate from the 107.3 eV that Ozaki et al., 2016 give for Si 2p, which we take for the doublet's centre); Cl 2p3/2 at 207.39 eV in HCl gas (as given by Beach, 1985); Cu 2p3/2 at 932.7 eV from the Fermi level in copper (as given by the X-Ray Data Booklet).", "known_errors": "Our lab check was on faces of metals, clean and with atoms or small molecules. r²SCAN missed 19 measured shifts of the substrate's own top atoms by 0.07 eV on average, or 20% of their mean size (RPBE by 0.06 eV and PBEsol by 0.06 eV), and by 0.1 at most, and had the right sign in 15 of the 15 of 0.2 eV or more. It missed 34 binding energies by 0.20 eV on average, or 0.05% (RPBE by 0.26 eV and PBEsol by 0.27 eV), and by 0.7 at most. In a change of those from one species or surface to another it missed by 0.29 eV, or 23% of the changes' mean size. That met our own marks. It had no case like this one, with such a species on this sort of substrate, so these values' errors may be larger. On the molecules by which we chose the PAW files, r²SCAN's shifts differed on average from those of all-electron PySCF, whose whole core relaxes, by 0.18 eV for Si (7%; 6 molecules; 0.11 eV in the final-state part alone), 0.09 eV for Cl (3%; 7 molecules; 0.03 eV in the final-state part alone) and 0.09 eV for Cu (16%; 3 molecules; 0.10 eV in the final-state part alone). In tests on Al, Cu or Ru, a line moved by 0.02 eV on average and 0.07 at most with the holes twice as far apart, at the same coverage (6 holes, in PBEsol); by 0.01 eV on average and 0.02 at most with a finer k-mesh (6 holes, in PBEsol); by 0.04 eV on average and 0.14 at most with a cutoff of 600 eV and exact projectors (6 holes, in r²SCAN). At the top of a tall species the holes' distance moved one by 0.11 eV. No thicker slab of a metal was tested. No shift of a surface species from a free molecule was checked against measurements, and such a one also has the error of the face's vacuum level. The lines are for this coverage, and include the field of the species in the other cells. In three PBEsol tests outside metals, a quarter of the coverage moved a line by 0.14 to 0.37 eV, or 14 to 27% of the species' change to the vacuum level. A line also depends on its structure: bonds 0.02 Å shorter moved one molecule's Hf 4f by 0.22 eV.", "substrate": {"about": "Its own lines are of a hole in a supercell of 64 atoms of the bulk crystal, at the slab's calculated lattice. The scales' crystals have lattices of their own, so even a pure metal's line can differ a little from the one that sets its scale.", "binding_energy_eV": {"Cu 2p3/2": {"r²SCAN": 932.8, "RPBE": 932.81, "PBEsol": 932.81}}, "clean_face's_work_function_eV": {"r²SCAN": 4.59, "RPBE": 4.37, "PBEsol": 4.68}, "work_function_with_the_species_in_r²SCAN_eV": 4.79}, "lines": [{"line": "Si 2p3/2", "atom": "Si1", "which_is": "Si in Cl5Si2, bonded to 2 Cl and Si, and to 2 Cu of the surface", "atoms_like_it_with_itself": 1, "bond_lengths_ang": {"Cl": [2.09, 2.17], "Si": [2.38], "surface Cu": [2.32, 2.4]}, "height_over_the_clean_face's_outermost_heavy_atom_ang": 2.0, "binding_energy_eV": {"r²SCAN": 100.97, "RPBE": 100.95, "PBEsol": 100.99}, "shifts": [{"from": "free Si2Cl6's Si bonded to 3 Cl and Si", "eV": {"r²SCAN": -3.62, "RPBE": -3.63, "PBEsol": -3.38}, "initial-state_part_in_r²SCAN_eV": -0.95, "final-state_part_in_r²SCAN_eV": -2.67}], "in_r²SCAN": {"bader_charge_without_and_with_the_hole_e": [1.45, 0.48], "species'_gain_of_bader_electrons_with_the_hole": 1.01, "correction_for_the_hole's_images_already_included_eV": -0.01}}, {"line": "Cl 2p3/2", "atom": "Cl2", "which_is": "Cl, bonded to 4 Cu of the surface", "atoms_like_it_with_itself": 1, "bond_lengths_ang": {"surface Cu": [2.44, 2.44, 2.47, 2.49]}, "height_over_the_clean_face's_outermost_heavy_atom_ang": 1.7, "binding_energy_eV": {"r²SCAN": 198.68, "RPBE": 198.71, "PBEsol": 198.73}, "shifts": [{"from": "free Si2Cl6's Cl bonded to Si", "eV": {"r²SCAN": -3.19, "RPBE": -3.25, "PBEsol": -3.01}, "initial-state_part_in_r²SCAN_eV": -0.17, "final-state_part_in_r²SCAN_eV": -3.02}], "in_r²SCAN": {"bader_charge_without_and_with_the_hole_e": [-0.57, -0.05], "species'_gain_of_bader_electrons_with_the_hole": 0.55, "correction_for_the_hole's_images_already_included_eV": 0.0}}, {"line": "Si 2p3/2", "atom": "Si3", "which_is": "Si in Cl5Si2, bonded to 3 Cl and Si", "atoms_like_it_with_itself": 1, "bond_lengths_ang": {"Cl": [2.04, 2.08, 2.09], "Si": [2.38]}, "height_over_the_clean_face's_outermost_heavy_atom_ang": 3.1, "binding_energy_eV": {"r²SCAN": 102.26, "RPBE": 102.1, "PBEsol": 102.08}, "shifts": [{"from": "free Si2Cl6's Si bonded to 3 Cl and Si", "eV": {"r²SCAN": -2.34, "RPBE": -2.48, "PBEsol": -2.29}, "initial-state_part_in_r²SCAN_eV": -0.09, "final-state_part_in_r²SCAN_eV": -2.25}], "in_r²SCAN": {"bader_charge_without_and_with_the_hole_e": [1.87, 1.22], "species'_gain_of_bader_electrons_with_the_hole": 0.75, "correction_for_the_hole's_images_already_included_eV": -0.02}}, {"line": "Cl 2p3/2", "atom": "Cl4", "which_is": "Cl in Cl5Si2, bonded to Si, and to Cu of the surface", "atoms_like_it_with_itself": 1, "bond_lengths_ang": {"Si": [2.17], "surface Cu": [2.55]}, "height_over_the_clean_face's_outermost_heavy_atom_ang": 2.6, "binding_energy_eV": {"r²SCAN": 199.17, "RPBE": 199.14, "PBEsol": 199.12}, "shifts": [{"from": "free Si2Cl6's Cl bonded to Si", "eV": {"r²SCAN": -2.7, "RPBE": -2.81, "PBEsol": -2.62}, "initial-state_part_in_r²SCAN_eV": -0.07, "final-state_part_in_r²SCAN_eV": -2.63}], "in_r²SCAN": {"bader_charge_without_and_with_the_hole_e": [-0.72, -0.09], "species'_gain_of_bader_electrons_with_the_hole": 0.62, "correction_for_the_hole's_images_already_included_eV": -0.02}}, {"line": "Cl 2p3/2", "atom": "Cl5", "which_is": "Cl in Cl5Si2, bonded to Si, and to Cu of the surface", "atoms_like_it_with_itself": 1, "bond_lengths_ang": {"Si": [2.09], "surface Cu": [2.6]}, "height_over_the_clean_face's_outermost_heavy_atom_ang": 2.6, "binding_energy_eV": {"r²SCAN": 199.93, "RPBE": 199.86, "PBEsol": 199.81}, "shifts": [{"from": "free Si2Cl6's Cl bonded to Si", "eV": {"r²SCAN": -1.94, "RPBE": -2.1, "PBEsol": -1.93}, "initial-state_part_in_r²SCAN_eV": 0.32, "final-state_part_in_r²SCAN_eV": -2.26}], "in_r²SCAN": {"bader_charge_without_and_with_the_hole_e": [-0.73, -0.09], "species'_gain_of_bader_electrons_with_the_hole": 0.53, "correction_for_the_hole's_images_already_included_eV": -0.04}}, {"line": "Cl 2p3/2", "atom": "Cl6", "which_is": "Cl in Cl5Si2, bonded to Si", "atoms_like_it_with_itself": 2, "bond_lengths_ang": {"Si": [2.09]}, "height_over_the_clean_face's_outermost_heavy_atom_ang": 3.3, "binding_energy_eV": {"r²SCAN": 199.06, "RPBE": 199.03, "PBEsol": 199.0}, "shifts": [{"from": "free Si2Cl6's Cl bonded to Si", "eV": {"r²SCAN": -2.81, "RPBE": -2.93, "PBEsol": -2.74}, "initial-state_part_in_r²SCAN_eV": -0.53, "final-state_part_in_r²SCAN_eV": -2.28}], "in_r²SCAN": {"bader_charge_without_and_with_the_hole_e": [-0.74, -0.07], "species'_gain_of_bader_electrons_with_the_hole": 0.67, "range_of_the_like_atoms'_initial-state_shifts_from_this_one_eV": [0.0, 0.34], "correction_for_the_hole's_images_already_included_eV": -0.04}}, {"line": "Cl 2p3/2", "atom": "Cl7", "which_is": "Cl in Cl5Si2, bonded to Si", "atoms_like_it_with_itself": 1, "bond_lengths_ang": {"Si": [2.08]}, "height_over_the_clean_face's_outermost_heavy_atom_ang": 2.6, "binding_energy_eV": {"r²SCAN": 199.83, "RPBE": 199.76, "PBEsol": 199.71}, "shifts": [{"from": "free Si2Cl6's Cl bonded to Si", "eV": {"r²SCAN": -2.04, "RPBE": -2.2, "PBEsol": -2.03}, "initial-state_part_in_r²SCAN_eV": 0.23, "final-state_part_in_r²SCAN_eV": -2.27}], "in_r²SCAN": {"bader_charge_without_and_with_the_hole_e": [-0.74, -0.08], "species'_gain_of_bader_electrons_with_the_hole": 0.54, "correction_for_the_hole's_images_already_included_eV": -0.04}}, {"line": "Cu 2p3/2", "atom": "Cu8", "which_is": "surface Cu bonded to 8 Cu, and to Si of the species", "atoms_like_it_with_itself": 2, "bond_lengths_ang": {"Cu": "2.45 to 2.57", "species Si": [2.4]}, "height_over_the_clean_face's_outermost_heavy_atom_ang": 0.0, "binding_energy_eV": {"r²SCAN": 932.88, "RPBE": 932.87, "PBEsol": 932.86}, "shifts": [{"from": "the substrate's own line", "eV": {"r²SCAN": 0.07, "RPBE": 0.06, "PBEsol": 0.05}, "initial-state_part_in_r²SCAN_eV": -0.03, "final-state_part_in_r²SCAN_eV": 0.1}], "in_r²SCAN": {"bader_charge_without_and_with_the_hole_e": [-0.03, 0.45], "range_of_the_like_atoms'_initial-state_shifts_from_this_one_eV": [0.0, 0.28], "correction_for_the_hole's_images_already_included_eV": 0.0}}, {"line": "Cu 2p3/2", "atom": "Cu9", "which_is": "surface Cu bonded to 8 Cu, and to Cl of the species", "atoms_like_it_with_itself": 6, "bond_lengths_ang": {"Cu": "2.52 to 2.57", "species Cl": [2.55]}, "height_over_the_clean_face's_outermost_heavy_atom_ang": 0.1, "binding_energy_eV": {"r²SCAN": 932.5, "RPBE": 932.48, "PBEsol": 932.48}, "shifts": [{"from": "the substrate's own line", "eV": {"r²SCAN": -0.31, "RPBE": -0.33, "PBEsol": -0.33}, "initial-state_part_in_r²SCAN_eV": -0.59, "final-state_part_in_r²SCAN_eV": 0.28}], "in_r²SCAN": {"bader_charge_without_and_with_the_hole_e": [0.13, 0.61], "range_of_the_like_atoms'_initial-state_shifts_from_this_one_eV": [-0.01, 0.04], "correction_for_the_hole's_images_already_included_eV": 0.0}}], "agreement_of_the_functionals": {"shifts_whose_sign_they_agree_on": 8, "shifts_whose_sign_they_disagree_on": 0, "other_shifts_within_0.1_eV_of_zero_in_one_or_more": 1, "their_mean_span": "0.16 eV, or 8% of the shifts' mean size"}, "clean_face's_top_atoms'_binding_energies_in_r²SCAN_eV": ["Cu bonded to 8 Cu, 0.0 Å deep: 932.43", "Cu bonded to 12 Cu, 1.7 Å deep: 932.76"], "structure": {"about": "In Å, with z along the outward normal. The atoms with lines are numbered, and the rest of the species and the slab's nearest atoms follow.", "cell_ang": [[10.07, 0.0, 0.0], [0.0, 10.07, 0.0], [0.0, 0.0, 21.0]], "atoms": ["Si1 0.00 0.00 0.00", "Cl2 -2.39 5.95 -0.30", "Si3 -2.00 0.56 1.16", "Cl4 1.07 1.79 0.60", "Cl5 -3.60 -0.68 0.64", "Cl6 0.72 -1.50 1.27", "Cl7 -2.66 2.47 0.66", "Cu8 1.32 -0.38 -1.97", "Cu9 1.36 2.18 -1.90", "Cl -1.87 0.51 3.19", "Cu -1.12 -0.32 -2.00", "Cu -1.13 4.68 -1.97", "Cu -1.14 7.25 -1.95", "Cu -3.73 7.21 -1.96", "Cu 2.59 -1.59 -3.74", "Cu -3.72 4.67 -1.96", "Cu 1.37 -2.88 -2.01", "Cu 0.08 -1.63 -3.76", "Cu 2.58 0.91 -3.71", "Cu 2.59 3.41 -3.73", "Cu 1.37 4.70 -2.01", "Cu 3.84 -0.35 -2.01", "Cu 3.88 2.17 -2.00", "Cu 0.10 0.94 -3.77", "Cu 0.09 3.44 -3.70", "Cu -1.18 2.17 -2.02", "Cu -3.70 -0.35 -1.93", "Cu 6.37 2.17 -1.97", "Cu -2.43 5.95 -3.76", "Cu 3.85 4.68 -2.01", "Cu 1.35 -0.35 -5.52", "Cu 3.85 -2.87 -2.02"]}, "run_times": ["the ground state of a slab in VASP, in PBEsol and then RPBE and then r²SCAN (72 atoms): 3,306 s on 16 vCPUs (AMD EPYC).", "a core hole of a slab in VASP, in PBEsol and then RPBE and then r²SCAN, 9 runs (72 atoms): 1,613 to 2,507 s each on 16 vCPUs (AMD EPYC, Intel Xeon)."]}